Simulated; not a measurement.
{"formula": "LaIr3", "space_group": "R-3m", "property": "relaxed structure and ground state", "method": {"name": "r²SCAN", "program": "ABINIT 10.8.3", "in_general": "The crystal is relaxed with density functional theory in ABINIT, a plane-wave PAW code, using r²SCAN, a meta-GGA functional, with spin. DFT starts from a learned potential's guess (PET-MAD or PET-OMat) where that lies near the starting structure, and from the starting structure too where the guess goes far. A few collinear magnetic orders are tried wherever a moment survives, and the relaxation keeps the starting symmetry unless such an order lowers it. All this is at 0 K, for perfectly ordered crystals, without zero-point energy, spin–orbit coupling, a Hubbard U or long-range dispersion forces. ABINIT's PAW files are the JTH set, which was made with PBE."}, "values": {"volume_Å3_per_atom": 18.6, "density_g_per_cm3": 15.97, "formation_energy_eV_per_atom": -0.58, "band_gap_eV": 0.0, "magnetic_order": "none"}, "structure": {"cell": {"a": 5.391, "c": 26.597}, "sites": [["La", "3a", 0, 0, 0], ["La", "6c", 0, 0, 0.1395], ["Ir", "3b", 0, 0, 0.5], ["Ir", "6c", 0, 0, 0.3314], ["Ir", "18h", 0.1642, 0.8358, 0.4133]], "relaxed_in": "r²SCAN", "starting_structure": "a calculated one from the Materials Project", "before_relaxation": {"space_group": "R-3m", "cell": {"a": 5.393, "c": 26.583}, "sites": [["La", "3a", 0, 0, 0], ["La", "6c", 0, 0, 0.1396], ["Ir", "3b", 0, 0, 0.5], ["Ir", "6c", 0, 0, 0.3313], ["Ir", "18h", 0.1641, 0.8359, 0.4134]]}}, "notes_on_the_results": {"notes": ["Relaxed LaIr₃: space group R-3m, 12 atoms in the primitive cell, 18.60 Å³ per atom, 15.97 g/cm³", "Neighbours: La1 has 18 Ir (6 at 3.11 and 12 at 3.43 Å) and 2 La at 3.71 Å. La2 has 12 Ir (6 at 3.13, 3 at 3.20 and 3 at 3.42 Å) and 4 La (3 at 3.43 and 1 at 3.71 Å). Ir1 has 6 Ir at 2.77 Å and 6 La at 3.20 Å [icosahedron]. Ir2 has 9 Ir (3 at 2.61, 3 at 2.66 and 3 at 3.11 Å) and 3 La at 3.11 Å. Ir3 has 7 Ir at 2.61 to 2.77 Å and 5 La (2 at 3.13, 1 at 3.42 and 2 at 3.43 Å) [icosahedron].", "Formation energy: −0.580 eV per atom, from double hcp La (space group P6_3/mmc) and fcc Ir (space group Fm-3m).", "Magnetism: no moments. No lower state came from starting with parallel spins.", "Band gap (r²SCAN): none, so it is a metal. The density of states at the Fermi level, averaged over about 0.1 eV, is 0.84 per eV per atom."]}, "run_times": {"this_calculation": ["ABINIT, r²SCAN single point, 4 runs (12 atoms): from 5.8 min (108 k-points, light settings) to 16 min (242 k-points) on 16 vCPUs, summing to 43 min.", "The learned potential PET-OMat, finite-difference Hessian to precondition DFT's relaxation, 2 runs (12 atoms): 9 to 10 s each on 4 vCPUs (Intel Xeon).", "ABINIT, r²SCAN relaxation, 2 runs (12 atoms): 25 min (242 k-points, 2 steps) and 28 min (108 k-points, 3 steps) on 16 vCPUs (AMD EPYC).", "ABINIT, r²SCAN single point with band energies (12 atoms, 242 k-points, bands at 68 k-points): 20 min on 16 vCPUs (AMD EPYC).", "Together these used 31 vCPU-hours."]}}